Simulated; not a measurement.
{"formula": "RbZnSbBr6", "space_group": "P312", "property": "Mössbauer parameters", "of": {"nucleus": "121Sb"}, "method": {"name": "r²SCAN+rVV10", "program": "dft", "known_error": "In our tests its isomer shifts missed 16 measured ones by 0.5 mm/s on average, and its quadrupole couplings missed 83 measured ones of various elements, three of them Sb's, by 10% in the median."}, "notes": ["The parameters are for atoms at rest. Velocities are for the γ ray of 37.13 keV. The coupling is eQVzz, for the ground level's tabulated quadrupole moment Q of −543 mb (Stone, IAEA, INDC(NDS)-0833, 2021).", "The isomer shift is against InSb, from the density at the nucleus by a straight line that is fitted to the measured shifts of 16 sites. In our tests that line put InSb itself at +0.47 mm/s, and not at zero. How well it ranks similar crystals hasn't been tested.", "Spin–orbit coupling is left out, which can move the gradients at and beside Sb. In our tests it moved some heavy elements' by next to nothing, and Bi's in Bi₂Se₃ by over half.", "The remaining notes are on the crystal's structure and ground state.", "The gap of a halide in r²SCAN+rVV10 is typically 25 to 35% too narrow, by our tests.", "With spin–orbit coupling a gap in r²SCAN+rVV10 is usually too narrow, so it needn't be nearer the real one than the gap without."], "values": {"sites": {"Sb": {"isomer_shift_mm_per_s": -9.9, "quadrupole_coupling_mm_per_s": 0.13, "Vzz_1e21_V_per_m2": -0.29, "asymmetry": 0, "Vzz_axis": "along c"}}}, "structure": {"cell": {"a": 7.013, "c": 7.409}, "sites": [["Rb", "1a", 0, 0, 0], ["Zn", "1d", "1/3", "2/3", 0.5], ["Sb", "1f", "2/3", "1/3", 0.5], ["Br", "6l", 0.0209, 0.3794, 0.2898]], "relaxed_in": "r²SCAN+rVV10", "starting_structure": "a calculated one from the Alexandria database"}, "ground_state": {"method": "r²SCAN+rVV10", "program": "dft", "energy_above_hull_meV_per_atom": 65, "magnetic_order": "none"}, "notes_on_the_results": {"notes": ["By Löwdin's projections, Sb's valence shell holds 1.98 s and 2.10 p electrons, of which the p orbital along the axis of Vzz holds 0.70 electrons, and the two across it 0.70 each on average. These counts move charge from anions to cations, so they compare only between sites with like neighbours, and to about 0.03 electron. In our tests an imbalance of under 0.2 electron followed the gradient poorly. In a few test crystals an s electron was worth about −19 mm/s of shift, and a p electron +1."]}, "run_times": {"this_property": ["r²SCAN+rVV10 single point with electric field gradients (9 atoms, 150 k-points): 33 s on 4 vCPUs (Intel Xeon).", "r²SCAN+rVV10 single point (9 atoms, 150 k-points): 57 s on 4 vCPUs (Intel Xeon).", "Together these used 6.0 vCPU-minutes."]}}